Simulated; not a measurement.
{"material": "HfO2 with La on 6.25% of the cation sites and compensating vacancies on 1.56% of the O sites, as a (001) film at 0% biaxial strain", "wanted": "its permittivity, stiffness and piezoelectric constants", "series": ["Fluorite oxides with 2 La on cation sites and 1 anion vacancy, in a cell of 32 formula units, as a (001) film at 0% strain: the host changes", "HfO2 with 2 X on cation sites and 1 anion vacancy, in a cell of 32 formula units, as a (001) film at 0% strain: the element X changes", "HfO2 with 2n La on cation sites and n anion vacancies, in a cell of 32 formula units, as a (001) film at 0% strain: the number n changes", "HfO2 with 2 La on cation sites and 1 anion vacancy, in a cell of 32 formula units, as a (001) film: the strain changes"], "method": "Plane-wave PAW DFT in our DFT code, at 0 K, in a neutral periodic cell of 32 formula units, Hf30La2O63, with a smooth cutoff centred at 570 eV (510 in HSE06). Structures were searched with the learned potential PET-MAD, and relaxed on the forces of r²SCAN+rVV10. The cations are in one fixed quasi-random arrangement. Vacancies and guest anions are on the lowest sites that a search of each stress-free phase found. The search for the tetragonal phase leans against forms in which Hf and Zr lose their eighth bond, so such a form can lie lower. The film is a bulk cell with no surfaces, whose plane is held at this strain from the same composition's stress-free polar phase (positive is tensile). It can stretch and shear out of that plane. The other phases are clamped to that plane, each in the lowest of the orientations that fit it best. One that wasn't found may last in an orientation that fits less well. Values in r²SCAN, PBEsol and LDA are each relaxed again in that functional, on its own lattice. Gaps are between the last filled and the first empty level on four k-points that include Γ, after a search for lower electronic states, and HSE06's are on the r²SCAN+rVV10 structures. Optical permittivities and Born charges are by perturbation theory, on k-points that our DFT code refines. The ions' harmonic response, the stiffness and the Berry phases are by finite differences on the k-point (¼, ¼, ¼).", "definitions": "Permittivities are relative and at fixed strain, stiffnesses are at fixed field, and piezoelectric constants are the proper ones. All are those of one domain, with no part from moving walls, hopping defects or a change of phase. Axes 1, 2 and 3 are x, y and z, which lie along or near each cell's a, b and c. In the polar phase a is the long axis, and c points along the polarisation as counted from the fluorite structure. The tetragonal phase has a cell like the fluorite's, and its fourfold axis is that of its largest shift, which is usually a. d33f is along the normal of the film, with the plane across it clamped. A mean is a third of the trace. Stiffnesses are the slopes of the stress in the strained state, and C13 is that of σ3. The effective polar frequency is that at which one vibration with all the Born charges' strength would give the ions' part of the permittivity. The shifts are means along axis 3, for a field or a strain along it, and linearity is tested only there. Coordinations are Hoppe's effective ones.", "known_errors": ["Mean errors of r²SCAN+rVV10 against measurements at room temperature, with marks that were set beforehand: monoclinic and polar fluorites' static permittivity, 17% on 4 values (mark 25%); bulk yttria-stabilised zirconia's static permittivity, 21% on 4 values (mark 20%) and 44% on 1 change with doping, which misses; doped tetragonal and cubic films' static permittivity, 41% on 6 values (mark 25%), which misses; yttria-stabilised zirconia's optical permittivity, 9% on 1 value (mark 10%).", "For HfO2 and its alloys alone, the sizes were off by these amounts: static permittivity −31 to +145% (8 values).", "For ZrO2 and its alloys alone, the sizes were off by these amounts: static permittivity −11 to +27% (6 values); optical permittivity +9% (1 value).", "Laboratories differ by up to about half on these permittivities. Stiffnesses, piezoelectric constants, strained films and uncompensated vacancies weren't checked against measurements.", "Against denser k-meshes, in one or two doped cells, the semilocal permittivities, stiffnesses and e33 moved by 0.2% at most, and the shears' e by under 2%, but the one k-point splits tetragonal HfO2's two equal principal values by up to 6%.", "In 16 polar cells VASP, along our DFT code's patterns of shifts, differed on average by 2.9% in the ions' part of ε33, 3.7% in e33 and 0.6% in C33.", "In 3 doped hafnias, the standard deviation between two or three quasi-random arrangements was 0 to 2% in the monoclinic phase's mean static permittivity, 1 to 5% in the polar one's, 18 to 39% in the tetragonal one's and 7 to 43% in e33.", "In 5 doped zirconias, the standard deviation between two or three quasi-random arrangements was 0 to 1% in the monoclinic phase's mean static permittivity, 1 to 10% in the polar one's, 2 to 7% in the tetragonal one's and 3 to 32% in e33."], "doubts": ["Some of these results are doubtful; see the notes after them."], "phases": {"polar orthorhombic (Pca2₁)": {"mean_static_permittivity": {"r²SCAN+rVV10": 21.9, "r²SCAN": 22.7, "PBEsol": 23.3, "LDA": 22.0}, "static_permittivity_normal_to_the_film": {"r²SCAN+rVV10": 23.0, "r²SCAN": 23.8, "PBEsol": 24.0, "LDA": 22.6}, "static_permittivity_11_22_33": {"r²SCAN+rVV10": [19.8, 23.1, 23.0], "r²SCAN": [20.4, 24.1, 23.8], "PBEsol": [20.9, 25.0, 24.0], "LDA": [19.8, 23.6, 22.6]}, "mean_optical_permittivity": {"r²SCAN+rVV10": 4.71, "r²SCAN": 4.68, "PBEsol": 5.11, "LDA": 5.14}, "e33_C_per_m2": {"r²SCAN+rVV10": -1.45, "r²SCAN": -1.35, "PBEsol": -1.39, "LDA": -1.53}, "e31_C_per_m2": {"r²SCAN+rVV10": -1.62, "r²SCAN": -1.91, "PBEsol": -1.56, "LDA": -1.27}, "e32_C_per_m2": {"r²SCAN+rVV10": -1.52, "r²SCAN": -1.54, "PBEsol": -1.45, "LDA": -1.4}, "e15_C_per_m2": {"r²SCAN+rVV10": -0.3, "r²SCAN": -0.4, "PBEsol": -0.29, "LDA": -0.19}, "e24_C_per_m2": {"r²SCAN+rVV10": 0.58, "r²SCAN": 0.55, "PBEsol": 0.61, "LDA": 0.65}, "d33f_pm_per_V": {"r²SCAN+rVV10": -3.92, "r²SCAN": -3.63, "PBEsol": -3.91, "LDA": -4.15}, "C11_C22_C33_GPa": {"r²SCAN+rVV10": [369, 376, 378], "r²SCAN": [343, 374, 379], "PBEsol": [352, 362, 363], "LDA": [389, 380, 376]}, "C23_C13_C12_GPa": {"r²SCAN+rVV10": [128, 113, 143], "r²SCAN": [126, 104, 132], "PBEsol": [125, 112, 139], "LDA": [134, 128, 157]}, "C44_C55_C66_GPa": {"r²SCAN+rVV10": [92, 85, 120], "r²SCAN": [90, 78, 115], "PBEsol": [86, 79, 113], "LDA": [91, 88, 123]}, "gap_eV": {"r²SCAN+rVV10": 3.98, "r²SCAN": 4.03, "PBEsol": 3.5, "LDA": 3.47, "HSE06": 5.05}, "lattice_constants_A": {"r²SCAN+rVV10": [5.263, 5.043, 5.091], "r²SCAN": [5.281, 5.057, 5.107], "PBEsol": [5.259, 5.044, 5.088], "LDA": [5.211, 5.003, 5.043]}, "what_explains_them_in_r²SCAN+rVV10": {"angles_deg": [89.8, 89.9, 90.0], "volume_per_cation_site_A3": 33.78, "density_g_per_cm3": 10.2, "by_element": {"La": {"coordination": 6.5, "bond_A": 2.388, "bader_charge_e": 2.14, "mean_born_charge_e": 4.29, "shift_against_O_pm_per_MV_per_cm": 0.88, "shift_against_O_pm_per_percent_of_strain": -1.92}, "Hf": {"coordination": 6.6, "bond_A": 2.13, "bader_charge_e": 2.72, "mean_born_charge_e": 5.18, "shift_against_O_pm_per_MV_per_cm": 0.76, "shift_against_O_pm_per_percent_of_strain": -1.02}, "O": {"coordination": 3.3, "bond_A": 2.134, "bader_charge_e": -1.37, "mean_born_charge_e": -2.6}}, "mean_stress_in_the_plane_GPa": 0.0, "anions'_mean_polar_shift_A": 0.277, "vacancies'_and_guest_anions'_sites": [{"what": "anion vacancy", "bonded_sites": ["Hf", "Hf", "La"], "nearest_dopant_A": 2.0}], "effective_polar_frequency_per_cm": 297, "ions'_part_of_the_permittivity_33": {"linear": 18.3, "between fields of ±1 MV/cm": 18.3}, "with_the_ions_clamped": {"e33_C_per_m2": 0.58, "C33_GPa": 436}, "ions'_part_of_e33_C_per_m2": {"linear": -2.03, "between strains of ±0.5%": -2.04}}}, "tetragonal (P4₂/nmc)": {"orientation": "It has its fourfold axis along the film's normal.", "mean_static_permittivity": {"r²SCAN+rVV10": 28.0, "PBEsol": 27.6, "LDA": 28.5}, "static_permittivity_normal_to_the_film": {"r²SCAN+rVV10": 24.0, "PBEsol": 25.7, "LDA": 24.0}, "static_permittivity's_principal_values": {"r²SCAN+rVV10": [23.2, 24.1, 36.7], "PBEsol": [24.9, 25.4, 32.5], "LDA": [23.8, 24.0, 37.6]}, "mean_optical_permittivity": {"r²SCAN+rVV10": 4.71, "PBEsol": 5.11, "LDA": 5.13}, "gap_eV": {"r²SCAN+rVV10": 4.64, "PBEsol": 4.12, "LDA": 4.1, "HSE06": 5.82}, "lattice_constants_A": {"r²SCAN+rVV10": [5.263, 5.043, 5.132], "PBEsol": [5.259, 5.044, 5.127], "LDA": [5.211, 5.003, 5.082]}, "share_of_Hf_and_Zr_with_eight_bonds_of_those_that_vacancies_allow": {"r²SCAN+rVV10": 0.19, "PBEsol": 0.19, "LDA": 0.23}, "no_value": {"r²SCAN": "It distorted past our own limits for counting it as that phase. It ended 0.43 Å rms from the pure tetragonal phase, with 8 atoms over 0.7 Å from its sites, and 21% of the way to the antipolar phase."}, "what_explains_them_in_r²SCAN+rVV10": {"angles_deg": [91.8, 90.3, 90.0], "volume_per_cation_site_A3": 34.04, "density_g_per_cm3": 10.123, "by_element": {"La": {"coordination": 7.5, "bond_A": 2.435, "bader_charge_e": 2.16, "mean_born_charge_e": 4.24, "shift_against_O_pm_per_MV_per_cm": 0.91}, "Hf": {"coordination": 6.6, "bond_A": 2.135, "bader_charge_e": 2.73, "mean_born_charge_e": 5.19, "shift_against_O_pm_per_MV_per_cm": 0.75}, "O": {"coordination": 3.3, "bond_A": 2.144, "bader_charge_e": -1.37, "mean_born_charge_e": -2.61}}, "mean_stress_in_the_plane_GPa": 1.8, "anions'_mean_tetragonal_shift_along_a_b_c_A": [0.05, 0.14, 0.2], "vacancies'_and_guest_anions'_sites": [{"what": "anion vacancy", "bonded_sites": ["Hf", "Hf", "Hf", "Hf"], "nearest_dopant_A": 4.1}], "effective_polar_frequency_per_cm": 254, "ions'_part_of_the_permittivity_33": {"linear": 19.3, "between fields of ±1 MV/cm": 19.3}}}, "monoclinic (P2₁/c)": {"orientation": "It has its long axis (when stress-free) along the film's normal and its twofold axis in the film's plane.", "mean_static_permittivity": {"r²SCAN+rVV10": 18.1, "r²SCAN": 18.6, "PBEsol": 19.0, "LDA": 18.1}, "static_permittivity_normal_to_the_film": {"r²SCAN+rVV10": 15.6, "r²SCAN": 16.0, "PBEsol": 16.2, "LDA": 15.3}, "static_permittivity's_principal_values": {"r²SCAN+rVV10": [15.2, 19.3, 19.7], "r²SCAN": [15.6, 19.9, 20.2], "PBEsol": [15.9, 20.3, 20.8], "LDA": [15.1, 19.2, 20.0]}, "mean_optical_permittivity": {"r²SCAN+rVV10": 4.6, "r²SCAN": 4.56, "PBEsol": 4.97, "LDA": 5.0}, "gap_eV": {"r²SCAN+rVV10": 4.12, "r²SCAN": 4.17, "PBEsol": 3.62, "LDA": 3.57, "HSE06": 5.18}, "lattice_constants_A": {"r²SCAN+rVV10": [5.263, 5.043, 5.261], "r²SCAN": [5.281, 5.057, 5.296], "PBEsol": [5.259, 5.044, 5.279], "LDA": [5.211, 5.003, 5.221]}, "what_explains_them_in_r²SCAN+rVV10": {"angles_deg": [98.2, 90.0, 90.0], "volume_per_cation_site_A3": 34.56, "density_g_per_cm3": 9.971, "by_element": {"La": {"coordination": 6.1, "bond_A": 2.357, "bader_charge_e": 2.13, "mean_born_charge_e": 4.3, "shift_against_O_pm_per_MV_per_cm": 0.66}, "Hf": {"coordination": 6.6, "bond_A": 2.125, "bader_charge_e": 2.72, "mean_born_charge_e": 5.12, "shift_against_O_pm_per_MV_per_cm": 0.44}, "O": {"coordination": 3.3, "bond_A": 2.131, "bader_charge_e": -1.36, "mean_born_charge_e": -2.57}}, "mean_stress_in_the_plane_GPa": -0.8, "vacancies'_and_guest_anions'_sites": [{"what": "anion vacancy", "bonded_sites": ["Hf", "Hf", "La"], "nearest_dopant_A": 2.1}], "effective_polar_frequency_per_cm": 333, "ions'_part_of_the_permittivity_33": {"linear": 11.2, "between fields of ±1 MV/cm": 11.2}}}}, "r²SCAN+rVV10_structure_of_the_polar_phase": {"cell_A": [[10.527, 0.0, 0.0], [0.0, 10.087, 0.0], [0.013, 0.041, 10.181]], "fractional_positions": {"La": "0.9927 0.0008 0.9938; 0.7530 0.5087 0.7520", "Hf": "0.9842 0.9906 0.5009; 0.0213 0.7522 0.7453; 0.0200 0.7565 0.2483; 0.9875 0.4880 0.0002; 0.9836 0.4894 0.4971; 0.0132 0.2602 0.7477; 0.0181 0.2628 0.2553; 0.7639 0.9837 0.7426; 0.7672 0.9951 0.2556; 0.7388 0.7674 0.0191; 0.7355 0.7612 0.4927; 0.7674 0.4901 0.2494; 0.7322 0.2571 0.0025; 0.7338 0.2558 0.4997; 0.4841 0.9914 0.9983; 0.4820 0.9933 0.4967; 0.4978 0.7644 0.7409; 0.5152 0.7583 0.2479; 0.4860 0.4884 0.0056; 0.4862 0.4869 0.5036; 0.5150 0.2515 0.7515; 0.5171 0.2580 0.2515; 0.2604 0.9912 0.7500; 0.2670 0.9916 0.2490; 0.2373 0.7531 0.9989; 0.2328 0.7573 0.4965; 0.2680 0.4846 0.7490; 0.2695 0.4910 0.2538; 0.2348 0.2632 0.0053; 0.2339 0.2562 0.5003", "O": "0.8531 0.8350 0.8660; 0.8836 0.8480 0.6225; 0.8697 0.8562 0.3763; 0.8752 0.8461 0.1352; 0.9502 0.5850 0.8185; 0.8242 0.5939 0.5454; 0.9380 0.5850 0.3079; 0.8108 0.5841 0.0493; 0.8746 0.3376 0.8818; 0.8836 0.3528 0.6212; 0.8657 0.3555 0.3758; 0.8843 0.3595 0.1296; 0.9274 0.0835 0.7840; 0.8090 0.0795 0.5571; 0.9354 0.0913 0.3199; 0.8059 0.0959 0.0838; 0.6138 0.8598 0.8744; 0.6270 0.8889 0.6238; 0.6143 0.8923 0.3752; 0.6314 0.9016 0.1275; 0.5833 0.6468 0.5906; 0.6867 0.6638 0.3133; 0.5722 0.6570 0.0716; 0.6082 0.3777 0.8832; 0.6256 0.3798 0.6213; 0.6194 0.3969 0.3750; 0.6337 0.3931 0.1280; 0.6773 0.1420 0.8293; 0.5669 0.1518 0.5739; 0.6798 0.1602 0.3239; 0.5598 0.1599 0.0732; 0.3641 0.8554 0.8718; 0.3779 0.8571 0.6189; 0.3655 0.8547 0.3713; 0.3893 0.8550 0.1207; 0.4596 0.5882 0.8244; 0.3270 0.5944 0.5763; 0.4370 0.5918 0.3265; 0.3230 0.5900 0.0745; 0.3661 0.3562 0.8758; 0.3832 0.3520 0.6264; 0.3699 0.3557 0.3783; 0.3828 0.3538 0.1286; 0.4297 0.0846 0.8188; 0.3159 0.0903 0.5722; 0.4331 0.0904 0.3214; 0.3159 0.0868 0.0679; 0.1254 0.8774 0.8634; 0.1332 0.8937 0.6198; 0.1161 0.8938 0.3743; 0.1465 0.8811 0.1308; 0.1967 0.6520 0.8190; 0.0727 0.6551 0.5685; 0.1851 0.6572 0.3221; 0.0659 0.6612 0.0653; 0.1205 0.3908 0.8770; 0.1354 0.3928 0.6276; 0.1204 0.3949 0.3778; 0.1369 0.4071 0.1284; 0.1731 0.1500 0.8321; 0.0668 0.1613 0.5660; 0.1865 0.1595 0.3230; 0.0757 0.1803 0.0853"}}, "notes_on_the_results": {"doubts": ["In every method the tetragonal cell has distorted with the cell's own period, and only 19 to 23% of the Hf and Zr that could have eight bonds keep them. That can halve its permittivity."]}, "run_times": ["one phase's search with PET-MAD, and its r²SCAN+rVV10 relaxations in our DFT code, 3 runs (95 atoms): 858 to 1,391 s each on 4 vCPUs (AMD EPYC).", "one phase's search with PET-MAD, and its r²SCAN+rVV10 relaxations in our DFT code, 3 runs (95 atoms): 836 to 1,743 s each on 8 vCPUs (AMD EPYC).", "one phase's r²SCAN+rVV10 relaxations in our DFT code as a clamped film, with starts and steps from PET-MAD, 3 runs (95 atoms): 350 to 564 s each on 8 vCPUs (AMD EPYC, Intel Xeon).", "r²SCAN+rVV10 relaxations and responses to fields and strains, for 3 phases, in our DFT code (95 atoms): 5,576 s on 16 vCPUs (Intel Xeon 6975P-C).", "the phases relaxed again in r²SCAN, in our DFT code, with steps from PET-MAD (95 atoms): 740 s on 8 vCPUs (Intel Xeon).", "r²SCAN relaxations and responses to fields and strains, for 3 phases, in our DFT code (95 atoms): 6,518 s on 16 vCPUs (Intel Xeon).", "the phases relaxed again in PBEsol, in our DFT code, with steps from PET-MAD (95 atoms): 319 s on 8 vCPUs (Intel Xeon).", "PBEsol relaxations and responses to fields and strains, for 3 phases, in our DFT code (95 atoms): 2,302 s on 16 vCPUs (Intel Xeon).", "the phases relaxed again in LDA, in our DFT code, with steps from PET-MAD (95 atoms): 315 s on 8 vCPUs (Intel Xeon).", "LDA relaxations and responses to fields and strains, for 3 phases, in our DFT code (95 atoms): 5,131 s on 16 vCPUs (Intel Xeon).", "HSE06 single points in our DFT code, with a search for lower electronic states (95 atoms): 32 s on one H100."]}